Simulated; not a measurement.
{"formula": "NiPtCuZn", "space_group": "F-43m", "property": "plasma frequency and Fermi velocity", "method": {"name": "r²SCAN", "program": "The DFT code and BoltzTraP2 26.3.1", "known_error": "In our tests on 28 metals, its plasma frequencies missed the measured ones by 13% in the median and were mostly too high, most of all in the magnets Fe and FeSn, at 1.7 and 2.6 times the measured."}, "notes": ["BoltzTraP2 interpolated the bands from 145 irreducible k-points. The sums over the Fermi surface are at 300 K, without spin–orbit coupling. The plasma frequency is Drude's, unscreened. All electrons are taken to have one mean free path λ, which isn't calculated. Correlations that make electrons heavier are left out."], "structure": {"cell": {"a": 5.862}, "sites": [["Ni", "4a", 0, 0, 0], ["Pt", "4b", 0.5, 0.5, 0.5], ["Cu", "4c", 0.25, 0.25, 0.25], ["Zn", "4d", 0.75, 0.75, 0.75]], "relaxed_in": "r²SCAN", "starting_structure": "a calculated one from the Open Quantum Materials Database"}, "values": {"plasma_frequency_eV": 5.43, "rms_fermi_velocity_1e5_m_per_s": 8.51, "resistivity_times_mean_free_path_1e-16_ohm_m2": 14.2}, "ground_state": {"method": "r²SCAN", "program": "dft", "energy_above_hull_meV_per_atom": 61, "magnetic_order": "none"}, "notes_on_the_results": {"notes": ["On their own k-mesh, these sums have 0.20 states per eV and atom at the Fermi level."]}, "run_times": {"this_property": ["r²SCAN single point with band energies, 3 runs (4 atoms, 1,024 k-points): from 7 s (bands at 56 k-points) to 17 s (bands at 320 k-points) on 4 vCPUs (AMD EPYC), summing to 34 s.", "BoltzTraP2, band interpolation and Boltzmann transport, 2 runs (4 atoms, 5 bands): 10 s (145 irreducible k-points) and 11 s (56 irreducible k-points) on 4 vCPUs (AMD EPYC).", "Together these used 3.7 vCPU-minutes."]}}